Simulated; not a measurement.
{"formula": "C14H14F6N2O6S2", "space_group": "P-1", "property": "spin–orbit splittings at the band edges", "method": {"name": "r²SCAN with spin–orbit coupling", "program": "dft", "known_error": "In our tests on 11 semiconductors with no atom heavier than tellurium, r²SCAN's split-off energies were typically 5% under the measured ones (in Carrier and Wei, arXiv:cond-mat/0403409), while its gaps are usually too narrow, and its spin splittings have had only one test against measurement (Sakano et al., arXiv:1205.3005)."}, "notes": ["The bands, and so the gap, were made self-consistent with spin–orbit coupling, with no atom moved.", "The crystal has an inversion, which with time reversal keeps every level twofold, so no band's spins are split.", "Coordinates of k are in the reciprocal axes of the conventional cell.", "The remaining notes are on the crystal's structure and ground state.", "In a crystal of molecules, the gap in r²SCAN+rVV10 was typically 35 to 45% narrower than by G₀W₀ in our tests."], "values": {"r²SCAN_gap_without_the_coupling_eV": 2.98, "r²SCAN_gap_with_the_coupling_eV": 2.98, "valence_top_at": "zone-boundary point k = (0.5, 0, −0.5)", "conduction_bottom_at": "zone-boundary point k = (0.5, 0, −0.5)", "valence_spin_splitting_meV": 0, "valence_spin_splitting_coefficient_α_eV_Å": 0, "conduction_spin_splitting_meV": 0, "conduction_spin_splitting_coefficient_α_eV_Å": 0}, "structure": {"cell": {"a": 6.672, "b": 7.996, "c": 8.687, "alpha": 78.92, "beta": 90.64, "gamma": 78.21}, "sites": [["C", "2i", 0.0066, 0.0651, 0.2789], ["C", "2i", 0.0665, 0.9504, 0.5693], ["C", "2i", 0.1235, 0.845, 0.8467], ["C", "2i", 0.1229, 0.3907, 0.7513], ["C", "2i", 0.2692, 0.8706, 0.5523], ["C", "2i", 0.3957, 0.7809, 0.6821], ["C", "2i", 0.3872, 0.3063, 0.3257], ["H", "2i", 0.0773, 0.8296, 0.9665], ["H", "2i", 0.1615, 0.0078, 0.2548], ["H", "2i", 0.3363, 0.8765, 0.4392], ["H", "2i", 0.2949, 0.2857, 0.2294], ["H", "2i", 0.3286, 0.2575, 0.4382], ["H", "2i", 0.4103, 0.7099, 0.924], ["H", "2i", 0.3756, 0.4469, 0.3121], ["O", "2i", 0.274, 0.1339, 0.9815], ["O", "2i", 0.4283, 0.1398, 0.7255], ["O", "2i", 0.4816, 0.3483, 0.8869], ["N", "2i", 0.3172, 0.7712, 0.8245], ["S", "2i", 0.3527, 0.2332, 0.8472], ["F", "2i", -0.016, 0.3088, 0.7042], ["F", "2i", 0.0343, 0.4876, 0.8516], ["F", "2i", 0.1707, 0.4979, 0.6253]], "relaxed_in": "r²SCAN+rVV10", "starting_structure": "a measured one from the Crystallography Open Database"}, "ground_state": {"method": "r²SCAN+rVV10", "program": "dft", "energy_above_hull_meV_per_atom": 247, "magnetic_order": "none"}, "notes_on_the_results": {"notes": ["Without the coupling, neither edge is a threefold level that lies clear of the other bands, so no split-off energy is given.", "The remaining notes are on the crystal's structure and ground state.", "Its volume ends 7% smaller than in the measured structure from which it began. The calculation leaves out thermal and zero-point expansion."]}, "run_times": {"this_property": ["r²SCAN single point, 2 runs (44 atoms): 6 s (24 k-points) and 16 s (96 k-points) on 16 vCPUs (AMD EPYC).", "r²SCAN single point with band energies, 2 runs (44 atoms, 24 k-points): 31 s (bands at 93 k-points) and 45 s (bands at 38 k-points) on 16 vCPUs (Intel Xeon).", "r²SCAN+SOC single point with band energies (44 atoms, 24 k-points, with a search for the band edges over many further k-points): 46 s on 16 vCPUs (Intel Xeon).", "Together these used 38 vCPU-minutes."]}}